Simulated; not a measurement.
{"formula": "CaNbO3", "space_group": "P-1", "property": "relaxed structure and formation energy", "method": {"name": "r²SCAN", "program": "dft", "known_error": "On oxides and halides in our tests, it missed measured formation enthalpies by 0.07 eV per atom and volumes by 1% on average. Its competing phases and elements may have used any of our builds. Put on one zero, their energies agreed within 0.13 meV per atom in nine of ten, but about one magnetic run in fifty ended in another state."}, "notes": ["A learned potential took the relaxation's first steps, and DFT finished it. No distortion of lower symmetry was looked for, except any that an order of spins or orbitals brings, so the crystal may be unstable against one.", "The hull is built from a list of measured and predicted phases of these elements, in the same method. Most of those were relaxed by a learned potential and then loosely by DFT, which in a few left the potential's cell as it was.", "In our tests the cohesive energies of 22 transition metals missed by 0.4 eV per atom on average, and a compound carries its elements' errors in proportion.", "A label such as O1 counts that element's sites, in the structure's order.", "The formation energy is relative to fcc Ca, bcc Nb and O₂ molecules."], "structure": {"cell": {"a": 5.276, "b": 5.359, "c": 5.933, "alpha": 67.49, "beta": 65.05, "gamma": 61.71}, "sites": [["Ca", "2i", 0.1395, 0.148, 0.0768], ["Nb", "2i", 0.3634, 0.3621, 0.4702], ["O", "2i", 0.0414, 0.484, 0.2752], ["O", "2i", 0.3052, 0.9265, 0.7113], ["O", "2i", 0.4588, 0.7213, 0.2429]], "relaxed_in": "r²SCAN", "before_relaxation": {"source": "a calculated one from the Alexandria database", "space_group": "P-1", "cell": {"a": 5.35, "b": 5.438, "c": 5.997, "alpha": 67.31, "beta": 64.83, "gamma": 61.53}, "sites": [["Ca", "2i", 0.139, 0.1487, 0.0774], ["Nb", "2i", 0.3637, 0.3628, 0.469], ["O", "2i", 0.0416, 0.4838, 0.2738], ["O", "2i", 0.3037, 0.9263, 0.7127], ["O", "2i", 0.4581, 0.7229, 0.2431]]}}, "values": {"formation_energy_eV_per_atom": -3.023, "energy_above_hull_meV_per_atom": 98, "cohesive_energy_eV_per_atom": 6.43, "band_gap_eV": 0.99, "gap_is_direct": true, "least_direct_gap_eV": 0.99, "density_g_per_cm3": 4.61, "volume_Å3_per_atom": 13.04, "magnetic_order": "none", "dimensions_of_bonding": 3, "is_polar": false, "nearest_neighbours_Å": {"Nb–O": 1.93, "Ca–O": 2.25}, "neighbours": {"Ca": "6 O at 2.25 to 2.50 Å [CaO₆ octahedron, uneven bonds, angles 70 to 108°]", "Nb": "6 O at 1.93 to 2.31 Å and 1 Nb at 2.69 Å [NbO₆ octahedron, uneven bonds, angles 75 to 105°]", "O1": "2 Nb at 2.02 and 2.16 Å and 2 Ca at 2.26 and 2.43 Å", "O2": "2 Nb at 1.93 and 2.31 Å and 2 Ca at 2.29 and 2.50 Å", "O3": "2 Nb at 2.03 and 2.08 Å and 2 Ca at 2.25 and 2.36 Å"}, "shortest_distances_of_other_pairs_Å": {"Ca–Ca": 3.16, "Ca–Nb": 3.19}, "lowest_mixture_of_other_formulas": [{"formula": "Ca4Nb2O9", "space_group": "P2_1/c", "share_of_atoms": 0.375, "formation_energy_eV_per_atom": -3.243, "structure_is_from": "the Materials Project"}, {"formula": "CaNb2O4", "space_group": "Pbcm", "share_of_atoms": 0.35, "formation_energy_eV_per_atom": -2.928, "structure_is_from": "the Materials Project"}, {"formula": "Ca2Nb2O7", "space_group": "P2_1", "share_of_atoms": 0.275, "formation_energy_eV_per_atom": -3.2, "structure_is_from": "the Materials Project"}], "energy_above_that_mixture_meV_per_atom": 98}, "notes_on_the_results": {"notes": ["Through its 6 O, Ca shares a face with 1 Nb, edges with 3 Ca, and corners with 9 Nb. Through its 6 O, Nb shares a face with 1 Ca, edges with 3 Nb, and corners with 9 Ca.", "Another structure of this formula, one from the Materials Project in space group Pnma, lies 37 meV per atom below the crystal. That structure has a formation energy of −3.060 eV per atom and 12.2 Å³ per atom, and is listed with 20 atoms in its primitive cell. On its own mesh of k-points, that structure's gap is zero in r²SCAN. The Materials Project or the COD lists a sample in that space group.", "No lower state came from starting with parallel or opposed spins.", "The band gap is direct, at the zone-boundary point k = (0, 0, 0.5). Here k is in the reciprocal axes of the conventional cell.", "At its size, the gap in r²SCAN is typically 20 to 40% too narrow, by our tests, and can be under half the real one."]}, "run_times": {"relaxation_and_ground_state": ["The learned potential PET-MAD, first guess at the structure, which DFT may not use (10 atoms): 17 s on 4 vCPUs (AMD EPYC).", "r²SCAN single point, 3 runs (10 atoms, 80 k-points): from 7 s (light settings) to 18 s (spin-polarised) on 4 vCPUs (AMD EPYC), summing to 41 s.", "r²SCAN single point, 2 runs (10 atoms): 8 s (384 k-points) and 10 s (294 k-points) on 16 vCPUs (AMD EPYC).", "r²SCAN relaxation, 2 runs (10 atoms): 9 s (168 k-points, 2 steps) and 10 s (80 k-points, 8 steps) on 16 vCPUs (AMD EPYC).", "r²SCAN single point with band energies (10 atoms, 180 k-points, bands at 484 k-points): 9 s on 16 vCPUs (AMD EPYC).", "r²SCAN single point with band energies, 2 runs (10 atoms, 180 k-points): 15 s (bands at 24 k-points) and 15 s (bands at 15 k-points) on 4 vCPUs (AMD EPYC).", "Together these used 18 vCPU-minutes."]}}